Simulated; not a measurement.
{"material": "amorphous Sn₅₀Si₃₀W₂₀ oxide", "nominal_atomic_percent": {"O": 68.75, "Si": 9.38, "Sn": 15.62, "W": 6.25}, "how_its_cells_were_made": "The learned potential PET-MAD-S 1.6 cooled 6 melts of about 100 atoms (starting temperature 3500 to 4000 K) at 78 to 89 K/ps, with its pressure corrected to DFT's, to 45% of their starting temperature, and then to 300 K in a few ps. VASP, in r²SCAN+rVV10 without spin, then relaxed each glass's atoms and volume at 0 K. Springs kept the hot anions from pairing. So fast a quench leaves more disorder than a real glass has, and the composition may really crystallise or unmix.", "cell": "Number 5 of 6. One cell's values scatter about the glass's.", "atoms_in_the_cell": {"O": 68, "Si": 9, "Sn": 16, "W": 6}, "structure": {"method": "A learned potential's quench, last relaxed in r²SCAN+rVV10 by our DFT code.", "cubic_cell_side_angstrom": 11.054, "positions_angstrom": {"O": [[8.92, 7.78, 5.8], [9.03, 8.03, 0.21], [10.89, 7.14, 1.48], [7.2, 3.94, 2.39], [6.16, 1.29, 6.91], [2.89, 7.08, 8.26], [4.91, 7.53, 6.45], [2.7, 3.99, 7.63], [1.96, 3.54, 5.15], [5.62, 7.46, 9.67], [7.41, 2.08, 0.58], [7.73, 0.63, 2.75], [11.05, 5.75, 9.4], [7.63, 10.97, 10.36], [8.91, 2.1, 7.14], [3.48, 1.54, 6.31], [10.39, 1.15, 9.14], [0.42, 1.32, 6.87], [4.84, 1.82, 0.16], [2.32, 8.26, 6.08], [9.89, 0.55, 1.11], [3.22, 9.12, 10.03], [3.08, 10.64, 3.92], [2.71, 7.9, 2.85], [4.57, 5.15, 9.12], [4.52, 2.5, 8.67], [0.88, 5.54, 6.7], [8.36, 6.59, 9.25], [9.63, 2.63, 2.73], [7.05, 6.48, 7.23], [5.23, 4.18, 6.72], [6.99, 7.15, 1.77], [1.25, 1.86, 3.33], [7.58, 2.18, 4.81], [4.49, 10.13, 6.49], [5.52, 0.58, 4.3], [0.56, 9.37, 10.6], [7.61, 9.03, 8.15], [2.58, 3.32, 10.43], [9.05, 6.05, 3.46], [0.0, 8.33, 4.48], [2.19, 0.58, 10.98], [8.98, 5.42, 1.04], [5.23, 9.1, 3.47], [7.67, 10.45, 5.11], [0.93, 5.86, 3.89], [10.9, 3.59, 8.03], [10.11, 0.12, 3.76], [9.22, 3.32, 10.65], [1.24, 10.61, 5.47], [1.58, 4.44, 1.81], [8.86, 8.69, 2.97], [1.81, 6.89, 10.94], [5.39, 6.09, 3.8], [9.64, 5.85, 7.04], [10.24, 4.16, 4.81], [1.15, 10.04, 8.09], [9.99, 10.11, 6.62], [6.57, 4.88, 10.93], [2.95, 0.61, 8.71], [5.27, 10.75, 9.01], [5.96, 9.5, 0.59], [7.41, 4.62, 5.44], [7.18, 3.84, 8.54], [4.65, 0.24, 1.98], [4.06, 6.57, 1.0], [3.25, 5.82, 5.85], [10.2, 8.12, 8.56]], "Si": [[4.64, 10.6, 3.41], [2.2, 4.68, 6.27], [3.36, 7.25, 6.73], [0.37, 10.73, 6.85], [4.26, 3.97, 8.03], [10.85, 5.18, 7.93], [7.13, 0.67, 4.34], [10.34, 2.11, 7.81], [9.44, 0.98, 2.58]], "Sn": [[9.4, 9.58, 4.77], [8.46, 3.88, 3.9], [1.91, 8.97, 4.35], [1.68, 6.41, 1.9], [6.47, 9.34, 9.75], [5.07, 7.46, 2.43], [9.05, 1.31, 10.56], [7.2, 3.02, 6.77], [10.87, 7.42, 10.46], [6.59, 5.67, 9.05], [3.65, 6.96, 10.08], [6.28, 0.44, 0.9], [10.37, 6.34, 5.03], [5.84, 5.95, 5.68], [2.14, 1.32, 4.95], [0.72, 3.79, 3.46]], "W": [[1.89, 10.24, 9.79], [8.68, 7.63, 7.73], [4.62, 0.48, 7.42], [8.77, 7.28, 1.88], [3.42, 1.87, 10.18], [7.89, 4.03, 0.69]]}}, "density": {"method": "The volume that VASP's r²SCAN+rVV10 gave after the learned potential's quench.", "known_error": "It was 4% from the measured density (root mean square) in 45 oxide glasses and dense films.", "g_per_cm3": 5.34}, "thermal_conductivity": {"method": "Calculated by the harmonic theory of Allen and Feldman, in r²SCAN+rVV10 without spin, by our plane-wave PAW DFT code. That relaxed the cell's atoms again at its volume, to 0.003 eV/Å, and found its force constants by perturbation theory, at 500 eV and Γ. They were interpolated to 4×4×4 wavevectors, with the long-ranged forces of the Born charges. A mode's diffusivity sums its couplings to the others by the heat flux, and we gave that sum's delta function a Gaussian's standard deviation of 1.2 meV, which is four spacings of the lower half of the modes. The modes have Bose–Einstein statistics, and the structure is frozen at every temperature. Anharmonicity, the long free paths of sound waves, any electrons' heat and a film's interfaces are left out.", "known_error": "It usually reads low, and it failed its check on films. For about 55 bulk oxide glasses at room temperature, it gave a median 0.8 of the measured value, and 0.65 to 1.1 for eight in ten. About a quarter of those were measured as diffusivities, which we multiplied by our own heat capacities. For 19 oxide and nitride films the median was 0.8 too, but that range was 0.5 to 1.6, and it predicted the changes between one laboratory's films no better than assuming none. In–Zn and In–Ga–Zn oxides read 0.45 to 0.75, and no oxide of Hf or Zr could be checked. Other temperatures are nearly unchecked, and the cold values can be much lower still, as Si₃N₄'s was at 100 K.", "at_300_k_w_per_m_k": 0.561, "along_x_y_and_z_at_300_k_w_per_m_k": [0.533, 0.6, 0.549], "by_temperature_w_per_m_k": {"100 K": 0.322, "150 K": 0.418, "200 K": 0.482, "250 K": 0.527, "300 K": 0.561, "400 K": 0.605, "500 K": 0.631, "600 K": 0.647}}, "dielectric_response": {"method": "Perturbation theory in r²SCAN+rVV10 by our DFT code, on a shifted 2×2×2 mesh, with the ions' part from the harmonic modes at Γ. One soft mode can dominate that part in a cell.", "known_error": "These weren't themselves checked against measurements. In 356 oxide cells both constants were a median 2% above those of a method in VASP, whose static constant erred by about 25% against measured oxides. That one was 1.6 to 1.8 times too high for five of nine films with much La or Zr, and only 0.4 to 0.6 of the four highest measured constants, those of Nb₂O₅, SrTa₂O₆, LaLuO₃ and a bismuth borate.", "electronic_dielectric_constant": 3.54, "static_dielectric_constant": 11.4, "mean_born_charges_e": {"O": -1.91, "Si": 3.42, "Sn": 4.15, "W": 5.44}}, "run_times": ["r²SCAN+rVV10 relaxation, perturbation theory with a field and Allen–Feldman sums in our DFT code (99 atoms): 569 s on 16 vCPUs (AMD EPYC)."]}